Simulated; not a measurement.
{"formula": "Ca3Be6(B3O10)(BO3)2F", "space_group": "P6_3/m", "property": "effective masses", "method": {"name": "r²SCAN without spin–orbit coupling or phonons, as the bare bands' conductivity masses, averaged over each edge's carriers at 300 K", "program": "The DFT code and BoltzTraP2 26.3.1"}, "notes": ["A carrier's mass is the harmonic mean over directions.", "The distance to the next band is the least at one k-point, among the states within 0.1 eV of the edge.", "The remaining notes are on the crystal's structure and ground state.", "The gap in r²SCAN is typically 20 to 30% too narrow, by our tests."], "caution": "Some of these results are doubtful; see the notes after them.", "structure": {"cell": {"a": 8.964, "c": 7.74}, "sites": [["Ca", "6h", 0.0476, 0.5106, 0.25], ["Be", "12i", 0.1438, 0.8207, 0.5714], ["B", "4f", "1/3", "2/3", 0.5551], ["B", "6h", 0.0883, 0.8914, 0.25], ["O", "2a", 0, 0, 0.25], ["O", "6h", 0.2886, 0.2336, 0.25], ["O", "12i", 0.0645, 0.2666, 0.0999], ["O", "12i", 0.1757, 0.6584, 0.5566], ["F", "2c", "1/3", "2/3", 0.25]], "relaxed_in": "r²SCAN", "starting_structure": "a measured one from the Crystallography Open Database"}, "values": {"electron_mass_mₑ": 3.8, "electron_masses_by_direction_mₑ": {"in the ab plane": 5.0, "along c": 2.5}, "electron_density_of_states_mass_mₑ": 5.6, "effective_density_of_conduction_states_at_300_K_per_cm3": 3.3e+20, "conduction_bottom_at": "M", "distance_to_the_next_conduction_band_eV": 0.0, "hole_mass_mₑ": 3.3, "hole_masses_by_direction_mₑ": {"in the ab plane": 24, "along c": 1.2}, "hole_density_of_states_mass_mₑ": 6.1, "effective_density_of_valence_states_at_300_K_per_cm3": 3.8e+20, "valence_top_at": "K", "distance_to_the_next_valence_band_eV": 0.41}, "ground_state": {"method": "r²SCAN", "program": "dft", "energy_above_hull_meV_per_atom": 0, "magnetic_order": "none"}, "notes_on_the_results": {"notes": ["The valence band comes within 0.02 eV of its top at M too."], "on_the_method": {"known_error": "We have no test on bands as narrow as its electrons' and holes', whose masses depend strongly on the functional, and whose real carriers often hop as small polarons."}}, "run_times": {"this_property": ["r²SCAN single point with band energies, 4 runs (62 atoms, 3×3×3 k-mesh): from 10 s (bands at 20 k-points) to 76 s (bands at 320 k-points) on 16 vCPUs (AMD EPYC), summing to 3.4 min.", "BoltzTraP2, band interpolation and Boltzmann transport (62 atoms, 4 bands, 119 irreducible k-points): 3 s on 4 vCPUs (AMD EPYC).", "Together these used 55 vCPU-minutes."]}}